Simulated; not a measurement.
{"formula": "BaAg2CuF6", "space_group": "P2_1/c", "property": "band gap", "method": {"name": "HSE06, without phonons or spin–orbit coupling", "program": "dft", "known_error": "In our tests on 44 magnetic insulators of 3d metals, HSE06 missed the measured gap, mostly an edge of absorption, by 0.7 eV on average, and was usually too wide."}, "notes": ["The least direct gap is taken within one spin.", "Excitations within a partly filled d shell can absorb light far below this gap.", "Coordinates of k are in the reciprocal axes of the conventional cell.", "The remaining notes are on the crystal's structure and ground state.", "r²SCAN can choose the wrong magnetic order, or give one to a crystal that really has none."], "caution": "The crystal's structure or ground state is in some doubt; see the notes after the results.", "values": {"band_gap_eV": 3.66, "gap_type": "between opposite spins", "valence_top_at": "zone-boundary point k = (0.5, 0, 0)", "conduction_bottom_at": "Γ", "least_direct_gap_eV": 3.74, "least_direct_gap_at": "Γ", "sizes_of_the_largest_moments_within_atomic_spheres_μB": {"Cu": 0.82}}, "structure": {"cell": {"a": 6.012, "b": 5.912, "c": 9.976, "beta": 118.35}, "sites": [["Ag", "4e", 0.2866, 0.044, 0.7638], ["Ba", "2a", 0, 0, 0], ["Cu", "2d", 0.5, 0, 0.5], ["F", "4e", 0.1071, 0.1115, 0.278], ["F", "4e", 0.3354, 0.6885, 0.0787], ["F", "4e", 0.4197, 0.242, 0.0867]], "relaxed_in": "r²SCAN", "starting_structure": "a calculated one from the Alexandria database"}, "ground_state": {"method": "r²SCAN", "program": "dft", "energy_above_hull_meV_per_atom": 81, "band_gap_eV": 1.48, "magnetic_order": "ferromagnetic", "kind_of_order_is_decided_in_this_method": false}, "notes_on_the_results": {"notes": ["The valence top is in the majority spin, and the conduction bottom in the other.", "The remaining notes are on the crystal's structure and ground state.", "The magnetic order is undecided, since the lowest states are too close to rank with confidence.", "The gap depends on the order: in r²SCAN and on the same k-points, another state, with opposed spins and no net moment, has a gap that is 0.08 eV wider."]}, "run_times": {"this_property": ["HSE06 single point with band energies (20 atoms, 24 k-points, bands at 4 k-points, spin-polarised): 52 s on 16 vCPUs (AMD EPYC)."]}}